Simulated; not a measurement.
{"formula": "Bi2Fe2Ga2O9", "space_group": "Pbam", "property": "shifts of the vibrations at Γ with pressure", "method": {"name": "harmonic modes at Γ, from force constants by displacements in r²SCAN+U, in cells with 2% less and more volume, with the shape and atoms relaxed, in the same magnetic order", "program": "The DFT code, with our own scripts for the modes and their slopes", "known_error": "We haven't tested a magnet's slopes against measurement, but in 14 insulators without moments, half of 62 measured slopes, all under 10 cm⁻¹ per GPa, were met within 0.4."}, "notes": ["A Grüneisen parameter is −d ln ν/d ln V, and a slope is that times the frequency over the bulk modulus, both at zero pressure and 0 K.", "A line whose frequency is imaginary or zero is given no shift.", "In our tests, two codes' Grüneisen parameters differed by up to 0.15 for lines above 170 cm⁻¹, and mostly by up to 0.4 for those from 90 to 150, and none under 90 was compared. For a line near 90 cm⁻¹ that pressure softens fast, they were −5.9 and −4.4.", "Polar modes are taken at their transverse frequencies.", "A negative frequency is an imaginary one.", "The vibrations are calculated without spin–orbit coupling, which can shift them with such heavy atoms.", "The remaining notes are on the crystal's structure and ground state.", "In our tests on oxides, the gap in r²SCAN with a U missed measured ones by 0.5 eV on average, and was about as often too wide as too narrow.", "r²SCAN+U can choose the wrong magnetic order, or give one to a crystal that really has none."], "caution": "Some of these results are doubtful; see the notes after them.", "structure": {"cell": {"a": 8.045, "b": 8.4, "c": 5.966}, "sites": [["Bi", "4g", 0.1801, 0.3235, 0], ["Fe", "4e", 0, 0, 0.2591], ["Ga", "4h", 0.1469, 0.6617, 0.5], ["O", "2d", 0, 0.5, 0.5], ["O", "4g", 0.1522, 0.0654, 0], ["O", "4h", 0.1357, 0.0938, 0.5], ["O", "8i", 0.1281, 0.7891, 0.2441]], "relaxed_in": "r²SCAN+U (U = 2.5 eV on Fe)", "starting_structure": "a calculated one from the Open Quantum Materials Database"}, "values": {"highest_mode_slope_cm-1_per_GPa": null, "highest_mode_gruneisen_parameter": null, "least_gruneisen_parameter_of_modes_from_50_cm-1": null, "modes": [{"frequency_cm-1": -33, "symmetry": "Au", "allowed_in": "neither Raman nor infrared", "gruneisen_parameter": null, "slope_cm-1_per_GPa": null, "kinetic_energy_and_motion": "O 52%, Bi 38%"}, {"frequency_cm-1": 62, "symmetry": "B3g", "allowed_in": "Raman", "gruneisen_parameter": null, "slope_cm-1_per_GPa": null, "kinetic_energy_and_motion": "Bi 88%"}, {"frequency_cm-1": 63, "symmetry": "B2g", "allowed_in": "Raman", "gruneisen_parameter": null, "slope_cm-1_per_GPa": null, "kinetic_energy_and_motion": "Bi 87%"}, {"frequency_cm-1": 64, "symmetry": "B1u", "allowed_in": "infrared", "gruneisen_parameter": null, "slope_cm-1_per_GPa": null, "kinetic_energy_and_motion": "O 94%"}, {"frequency_cm-1": 69, "symmetry": "B2u", "allowed_in": "infrared", "gruneisen_parameter": null, "slope_cm-1_per_GPa": null, "kinetic_energy_and_motion": "Bi 70%, O 19%"}, {"frequency_cm-1": 84, "symmetry": "B3u", "allowed_in": "infrared", "gruneisen_parameter": null, "slope_cm-1_per_GPa": null, "kinetic_energy_and_motion": "O 45%, Bi 39%"}, {"frequency_cm-1": 88, "symmetry": "Ag", "allowed_in": "Raman", "gruneisen_parameter": null, "slope_cm-1_per_GPa": null, "kinetic_energy_and_motion": "Bi 93%"}, {"frequency_cm-1": 93, "symmetry": "Ag", "allowed_in": "Raman", "gruneisen_parameter": null, "slope_cm-1_per_GPa": null, "kinetic_energy_and_motion": "Bi 94%"}, {"frequency_cm-1": 95, "symmetry": "B1g", "allowed_in": "Raman", "gruneisen_parameter": null, "slope_cm-1_per_GPa": null, "kinetic_energy_and_motion": "Bi 81%, O 17%"}, {"frequency_cm-1": 99, "symmetry": "B2u", "allowed_in": "infrared", "gruneisen_parameter": null, "slope_cm-1_per_GPa": null, "kinetic_energy_and_motion": "O 50%, Ga 32%"}, {"frequency_cm-1": 108, "symmetry": "Au", "allowed_in": "neither Raman nor infrared", "gruneisen_parameter": null, "slope_cm-1_per_GPa": null, "kinetic_energy_and_motion": "O 52%, Bi 44%"}, {"frequency_cm-1": 113, "symmetry": "B3u", "allowed_in": "infrared", "gruneisen_parameter": null, "slope_cm-1_per_GPa": null, "kinetic_energy_and_motion": "Bi 52%, O 38%"}, {"frequency_cm-1": 118, "symmetry": "B1u", "allowed_in": "infrared", "gruneisen_parameter": null, "slope_cm-1_per_GPa": null, "kinetic_energy_and_motion": "Fe 42%, Bi 33%, O 25%"}, {"frequency_cm-1": 118, "symmetry": "B1g", "allowed_in": "Raman", "gruneisen_parameter": null, "slope_cm-1_per_GPa": null, "kinetic_energy_and_motion": "Bi 87%"}, {"frequency_cm-1": 128, "symmetry": "B2u", "allowed_in": "infrared", "gruneisen_parameter": null, "slope_cm-1_per_GPa": null, "kinetic_energy_and_motion": "Bi 43%, Ga 30%, O 17%"}, {"frequency_cm-1": 130, "symmetry": "B3g", "allowed_in": "Raman", "gruneisen_parameter": null, "slope_cm-1_per_GPa": null, "kinetic_energy_and_motion": "O 46%, Ga 33%, Fe 20%"}, {"frequency_cm-1": 136, "symmetry": "Au", "allowed_in": "neither Raman nor infrared", "gruneisen_parameter": null, "slope_cm-1_per_GPa": null, "kinetic_energy_and_motion": "Fe 73%, O 21%"}, {"frequency_cm-1": 136, "symmetry": "B3u", "allowed_in": "infrared", "gruneisen_parameter": null, "slope_cm-1_per_GPa": null, "kinetic_energy_and_motion": "Ga 61%, O 16%"}, {"frequency_cm-1": 153, "symmetry": "B3u", "allowed_in": "infrared", "gruneisen_parameter": null, "slope_cm-1_per_GPa": null, "kinetic_energy_and_motion": "Ga 36%, O 29%, Bi 26%"}, {"frequency_cm-1": 156, "symmetry": "B2g", "allowed_in": "Raman", "gruneisen_parameter": null, "slope_cm-1_per_GPa": null, "kinetic_energy_and_motion": "Ga 46%, Fe 40%"}, {"frequency_cm-1": 165, "symmetry": "B2u", "allowed_in": "infrared", "gruneisen_parameter": null, "slope_cm-1_per_GPa": null, "kinetic_energy_and_motion": "O 51%, Ga 28%, Fe 19%"}, {"frequency_cm-1": 172, "symmetry": "Au", "allowed_in": "neither Raman nor infrared", "gruneisen_parameter": null, "slope_cm-1_per_GPa": null, "kinetic_energy_and_motion": "O 52%, Ga 41%"}, {"frequency_cm-1": 181, "symmetry": "B3g", "allowed_in": "Raman", "gruneisen_parameter": null, "slope_cm-1_per_GPa": null, "kinetic_energy_and_motion": "Fe 68%, O 16%, Ga 15%"}, {"frequency_cm-1": 181, "symmetry": "B2g", "allowed_in": "Raman", "gruneisen_parameter": null, "slope_cm-1_per_GPa": null, "kinetic_energy_and_motion": "Fe 59%, O 36%"}, {"frequency_cm-1": 193, "symmetry": "B3u", "allowed_in": "infrared", "gruneisen_parameter": null, "slope_cm-1_per_GPa": null, "kinetic_energy_and_motion": "O 53%, Fe 30%"}, {"frequency_cm-1": 194, "symmetry": "B1u", "allowed_in": "infrared", "gruneisen_parameter": null, "slope_cm-1_per_GPa": null, "kinetic_energy_and_motion": "O 41%, Ga 35%, Fe 20%"}, {"frequency_cm-1": 197, "symmetry": "Ag", "allowed_in": "Raman", "gruneisen_parameter": null, "slope_cm-1_per_GPa": null, "kinetic_energy_and_motion": "Ga 85%"}, {"frequency_cm-1": 203, "symmetry": "B1g", "allowed_in": "Raman", "gruneisen_parameter": null, "slope_cm-1_per_GPa": null, "kinetic_energy_and_motion": "Ga 71%"}, {"frequency_cm-1": 211, "symmetry": "B2u", "allowed_in": "infrared", "gruneisen_parameter": null, "slope_cm-1_per_GPa": null, "kinetic_energy_and_motion": "O 61%, Ga 31%"}, {"frequency_cm-1": 214, "symmetry": "B3g", "allowed_in": "Raman", "gruneisen_parameter": null, "slope_cm-1_per_GPa": null, "kinetic_energy_and_motion": "Fe 67%, O 28%"}, {"frequency_cm-1": 215, "symmetry": "B2g", "allowed_in": "Raman", "gruneisen_parameter": null, "slope_cm-1_per_GPa": null, "kinetic_energy_and_motion": "Fe 55%, O 41%"}, {"frequency_cm-1": 219, "symmetry": "B1g", "allowed_in": "Raman", "gruneisen_parameter": null, "slope_cm-1_per_GPa": null, "kinetic_energy_and_motion": "O 85%"}, {"frequency_cm-1": 231, "symmetry": "Ag", "allowed_in": "Raman", "gruneisen_parameter": null, "slope_cm-1_per_GPa": null, "kinetic_energy_and_motion": "O 88%"}, {"frequency_cm-1": 239, "symmetry": "B2u", "allowed_in": "infrared", "gruneisen_parameter": null, "slope_cm-1_per_GPa": null, "kinetic_energy_and_motion": "Fe 39%, O 36%, Ga 16%"}, {"frequency_cm-1": 266, "symmetry": "Au", "allowed_in": "neither Raman nor infrared", "gruneisen_parameter": null, "slope_cm-1_per_GPa": null, "kinetic_energy_and_motion": "O 59%, Ga 38%"}, {"frequency_cm-1": 284, "symmetry": "B3u", "allowed_in": "infrared", "gruneisen_parameter": null, "slope_cm-1_per_GPa": null, "kinetic_energy_and_motion": "O 40%, Ga 27%, Fe 27%"}, {"frequency_cm-1": 285, "symmetry": "B1u", "allowed_in": "infrared", "gruneisen_parameter": null, "slope_cm-1_per_GPa": null, "kinetic_energy_and_motion": "O 56%, Ga 38%"}, {"frequency_cm-1": 292, "symmetry": "Ag", "allowed_in": "Raman", "gruneisen_parameter": null, "slope_cm-1_per_GPa": null, "kinetic_energy_and_motion": "O 64%, Ga 21%"}, {"frequency_cm-1": 297, "symmetry": "B2g", "allowed_in": "Raman", "gruneisen_parameter": null, "slope_cm-1_per_GPa": null, "kinetic_energy_and_motion": "Fe 32%, Ga 31%, O 31%"}, {"frequency_cm-1": 297, "symmetry": "B1g", "allowed_in": "Raman", "gruneisen_parameter": null, "slope_cm-1_per_GPa": null, "kinetic_energy_and_motion": "Ga 60%, O 37%"}, {"frequency_cm-1": 301, "symmetry": "B3g", "allowed_in": "Raman", "gruneisen_parameter": null, "slope_cm-1_per_GPa": null, "kinetic_energy_and_motion": "Ga 39%, Fe 32%, O 24%"}, {"frequency_cm-1": 305, "symmetry": "B3u", "allowed_in": "infrared", "gruneisen_parameter": null, "slope_cm-1_per_GPa": null, "kinetic_energy_and_motion": "O 74%, Fe 20%"}, {"frequency_cm-1": 309, "symmetry": "B2u", "allowed_in": "infrared", "gruneisen_parameter": null, "slope_cm-1_per_GPa": null, "kinetic_energy_and_motion": "O 65%, Fe 27%"}, {"frequency_cm-1": 310, "symmetry": "Ag", "allowed_in": "Raman", "gruneisen_parameter": null, "slope_cm-1_per_GPa": null, "kinetic_energy_and_motion": "Ga 58%, O 36%"}, {"frequency_cm-1": 327, "symmetry": "Ag", "allowed_in": "Raman", "gruneisen_parameter": null, "slope_cm-1_per_GPa": null, "kinetic_energy_and_motion": "O 96%"}, {"frequency_cm-1": 337, "symmetry": "B3u", "allowed_in": "infrared", "gruneisen_parameter": null, "slope_cm-1_per_GPa": null, "kinetic_energy_and_motion": "O 66%, Fe 23%"}, {"frequency_cm-1": 338, "symmetry": "B3g", "allowed_in": "Raman", "gruneisen_parameter": null, "slope_cm-1_per_GPa": null, "kinetic_energy_and_motion": "O 99%"}, {"frequency_cm-1": 347, "symmetry": "B2g", "allowed_in": "Raman", "gruneisen_parameter": null, "slope_cm-1_per_GPa": null, "kinetic_energy_and_motion": "O 94%"}, {"frequency_cm-1": 348, "symmetry": "B2u", "allowed_in": "infrared", "gruneisen_parameter": null, "slope_cm-1_per_GPa": null, "kinetic_energy_and_motion": "O 61%, Fe 28%"}, {"frequency_cm-1": 352, "symmetry": "B1u", "allowed_in": "infrared", "gruneisen_parameter": null, "slope_cm-1_per_GPa": null, "kinetic_energy_and_motion": "O 77%, Fe 22%"}, {"frequency_cm-1": 358, "symmetry": "Au", "allowed_in": "neither Raman nor infrared", "gruneisen_parameter": null, "slope_cm-1_per_GPa": null, "kinetic_energy_and_motion": "O 79%, Fe 19%"}, {"frequency_cm-1": 365, "symmetry": "B1g", "allowed_in": "Raman", "gruneisen_parameter": null, "slope_cm-1_per_GPa": null, "kinetic_energy_and_motion": "O 63%, Ga 34%"}, {"frequency_cm-1": 370, "symmetry": "B2u", "allowed_in": "infrared", "gruneisen_parameter": null, "slope_cm-1_per_GPa": null, "kinetic_energy_and_motion": "O 60%, Fe 30%"}, {"frequency_cm-1": 371, "symmetry": "B3u", "allowed_in": "infrared", "gruneisen_parameter": null, "slope_cm-1_per_GPa": null, "kinetic_energy_and_motion": "O 54%, Fe 41%"}, {"frequency_cm-1": 376, "symmetry": "Ag", "allowed_in": "Raman", "gruneisen_parameter": null, "slope_cm-1_per_GPa": null, "kinetic_energy_and_motion": "Fe 73%"}, {"frequency_cm-1": 379, "symmetry": "Au", "allowed_in": "neither Raman nor infrared", "gruneisen_parameter": null, "slope_cm-1_per_GPa": null, "kinetic_energy_and_motion": "O 94%"}, {"frequency_cm-1": 381, "symmetry": "B1g", "allowed_in": "Raman", "gruneisen_parameter": null, "slope_cm-1_per_GPa": null, "kinetic_energy_and_motion": "Fe 79%"}, {"frequency_cm-1": 399, "symmetry": "B3g", "allowed_in": "Raman", "gruneisen_parameter": null, "slope_cm-1_per_GPa": null, "kinetic_energy_and_motion": "O 94%"}, {"frequency_cm-1": 407, "symmetry": "B2u", "allowed_in": "infrared", "gruneisen_parameter": null, "slope_cm-1_per_GPa": null, "kinetic_energy_and_motion": "O 94%"}, {"frequency_cm-1": 435, "symmetry": "Ag", "allowed_in": "Raman", "gruneisen_parameter": null, "slope_cm-1_per_GPa": null, "kinetic_energy_and_motion": "O 94%"}, {"frequency_cm-1": 440, "symmetry": "B1u", "allowed_in": "infrared", "gruneisen_parameter": null, "slope_cm-1_per_GPa": null, "kinetic_energy_and_motion": "O 99%"}, {"frequency_cm-1": 441, "symmetry": "B2g", "allowed_in": "Raman", "gruneisen_parameter": null, "slope_cm-1_per_GPa": null, "kinetic_energy_and_motion": "O 94%"}, {"frequency_cm-1": 446, "symmetry": "B1g", "allowed_in": "Raman", "gruneisen_parameter": null, "slope_cm-1_per_GPa": null, "kinetic_energy_and_motion": "O 97%"}, {"frequency_cm-1": 458, "symmetry": "B2g", "allowed_in": "Raman", "gruneisen_parameter": null, "slope_cm-1_per_GPa": null, "kinetic_energy_and_motion": "O 95%"}, {"frequency_cm-1": 475, "symmetry": "B3u", "allowed_in": "infrared", "gruneisen_parameter": null, "slope_cm-1_per_GPa": null, "kinetic_energy_and_motion": "O 92%"}, {"frequency_cm-1": 488, "symmetry": "B3g", "allowed_in": "Raman", "gruneisen_parameter": null, "slope_cm-1_per_GPa": null, "kinetic_energy_and_motion": "O 97%"}, {"frequency_cm-1": 534, "symmetry": "B1g", "allowed_in": "Raman", "gruneisen_parameter": null, "slope_cm-1_per_GPa": null, "kinetic_energy_and_motion": "O 97%"}, {"frequency_cm-1": 535, "symmetry": "B3u", "allowed_in": "infrared", "gruneisen_parameter": null, "slope_cm-1_per_GPa": null, "kinetic_energy_and_motion": "O 95%"}, {"frequency_cm-1": 536, "symmetry": "B2u", "allowed_in": "infrared", "gruneisen_parameter": null, "slope_cm-1_per_GPa": null, "kinetic_energy_and_motion": "O 90%"}, {"frequency_cm-1": 542, "symmetry": "Au", "allowed_in": "neither Raman nor infrared", "gruneisen_parameter": null, "slope_cm-1_per_GPa": null, "kinetic_energy_and_motion": "O 96%"}, {"frequency_cm-1": 546, "symmetry": "B1u", "allowed_in": "infrared", "gruneisen_parameter": null, "slope_cm-1_per_GPa": null, "kinetic_energy_and_motion": "O 98%"}, {"frequency_cm-1": 548, "symmetry": "B1g", "allowed_in": "Raman", "gruneisen_parameter": null, "slope_cm-1_per_GPa": null, "kinetic_energy_and_motion": "O 93%"}, {"frequency_cm-1": 553, "symmetry": "Ag", "allowed_in": "Raman", "gruneisen_parameter": null, "slope_cm-1_per_GPa": null, "kinetic_energy_and_motion": "O 95%"}, {"frequency_cm-1": 592, "symmetry": "B3g", "allowed_in": "Raman", "gruneisen_parameter": null, "slope_cm-1_per_GPa": null, "kinetic_energy_and_motion": "O 92%; stretches Ga–O"}, {"frequency_cm-1": 602, "symmetry": "B1u", "allowed_in": "infrared", "gruneisen_parameter": null, "slope_cm-1_per_GPa": null, "kinetic_energy_and_motion": "O 92%; stretches Ga–O"}, {"frequency_cm-1": 602, "symmetry": "B2g", "allowed_in": "Raman", "gruneisen_parameter": null, "slope_cm-1_per_GPa": null, "kinetic_energy_and_motion": "O 93%; stretches Ga–O"}, {"frequency_cm-1": 614, "symmetry": "Au", "allowed_in": "neither Raman nor infrared", "gruneisen_parameter": null, "slope_cm-1_per_GPa": null, "kinetic_energy_and_motion": "O 94%; stretches Ga–O"}, {"frequency_cm-1": 639, "symmetry": "B2u", "allowed_in": "infrared", "gruneisen_parameter": null, "slope_cm-1_per_GPa": null, "kinetic_energy_and_motion": "O 92%; stretches Ga–O"}, {"frequency_cm-1": 658, "symmetry": "B3u", "allowed_in": "infrared", "gruneisen_parameter": null, "slope_cm-1_per_GPa": null, "kinetic_energy_and_motion": "O 93%; stretches Ga–O"}, {"frequency_cm-1": 670, "symmetry": "Ag", "allowed_in": "Raman", "gruneisen_parameter": null, "slope_cm-1_per_GPa": null, "kinetic_energy_and_motion": "O 95%; stretches Ga–O"}, {"frequency_cm-1": 678, "symmetry": "B3u", "allowed_in": "infrared", "gruneisen_parameter": null, "slope_cm-1_per_GPa": null, "kinetic_energy_and_motion": "O 93%; stretches Ga–O"}, {"frequency_cm-1": 683, "symmetry": "B2u", "allowed_in": "infrared", "gruneisen_parameter": null, "slope_cm-1_per_GPa": null, "kinetic_energy_and_motion": "O 93%; stretches Ga–O"}, {"frequency_cm-1": 689, "symmetry": "B1g", "allowed_in": "Raman", "gruneisen_parameter": null, "slope_cm-1_per_GPa": null, "kinetic_energy_and_motion": "O 94%; stretches Ga–O"}, {"frequency_cm-1": 748, "symmetry": "Ag", "allowed_in": "Raman", "gruneisen_parameter": null, "slope_cm-1_per_GPa": null, "kinetic_energy_and_motion": "O 96%; stretches Ga–O"}, {"frequency_cm-1": 757, "symmetry": "B1g", "allowed_in": "Raman", "gruneisen_parameter": null, "slope_cm-1_per_GPa": null, "kinetic_energy_and_motion": "O 95%; stretches Ga–O"}, {"frequency_cm-1": 863, "symmetry": "B2u", "allowed_in": "infrared", "gruneisen_parameter": null, "slope_cm-1_per_GPa": null, "kinetic_energy_and_motion": "O 94%; stretches Ga–O"}, {"frequency_cm-1": 866, "symmetry": "B3u", "allowed_in": "infrared", "gruneisen_parameter": null, "slope_cm-1_per_GPa": null, "kinetic_energy_and_motion": "O 94%; stretches Ga–O"}], "bulk_modulus_GPa": 94, "percent_change_of_axes_for_1_percent_of_volume": {"a": 0.45, "b": 0.3, "c": 0.26}}, "ground_state": {"method": "r²SCAN+U", "program": "dft", "energy_above_hull_meV_per_atom": 8, "magnetic_order": "antiferromagnetic"}, "notes_on_the_results": {"notes": ["An imaginary frequency means that in r²SCAN+U the crystal would distort along that vibration. Moving the atoms along the vibration at 33i cm⁻¹ would lower the space group to P2_12_12.", "No shift counts as a value, since the structure is unstable as calculated.", "Its harmonic spectrum, by frozen waves, has a mode of 33i cm⁻¹ at Γ, so the crystal may distort at 0 K, and all of this is for the undistorted structure.", "The remaining notes are on the crystal's structure and ground state.", "In rougher runs, whose k-points may differ, another magnetic order lies only 2.8 meV per Fe above the one that is given, and has a gap in r²SCAN+U that is about 0.4 eV wider."]}, "run_times": {"this_property": ["r²SCAN+U relaxation in a fixed cell, 6 runs (30 atoms, 120 k-points, spin-polarised): from 54 s (2 steps) to 2.0 min (5 steps) on 16 vCPUs (AMD EPYC), summing to 8.5 min.", "r²SCAN+U finite-difference Γ-point phonons with their ground state, 3 runs (30 atoms, 48 k-points, spin-polarised): 31 to 42 min each on 16 vCPUs (Intel Xeon), summing to 1.8 h.", "Together these used 30 vCPU-hours."]}}